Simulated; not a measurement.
{"formula": "PbYCuS3", "space_group": "Pnma", "property": "effective masses", "method": {"name": "r²SCAN without spin–orbit coupling or phonons, as the bare bands' conductivity masses, averaged over each edge's carriers at 300 K", "program": "The DFT code and BoltzTraP2 26.3.1", "known_error": "Without spin–orbit coupling, masses in compounds of Tl, Pb, Bi, Po or At can be far off, and in our tests on two lead chalcogenides were about four times the measured ones or more."}, "notes": ["A carrier's mass is the harmonic mean over directions.", "The distance to the next band is the least at one k-point, among the states within 0.1 eV of the edge.", "Spin–orbit coupling on its heavy atoms can change the masses markedly.", "Coordinates of k are in the reciprocal axes of the conventional cell.", "The remaining notes are on the crystal's structure and ground state.", "r²SCAN puts Cu's and Ag's filled d levels too high, so such a compound's gap is typically 0.6 to 1.1 eV too narrow, and can close.", "With spin–orbit coupling a gap in r²SCAN is usually too narrow, so it needn't be nearer the real one than the gap without."], "caution": "Some of these results are doubtful; see the notes after them.", "values": {"electron_mass_mₑ": 0.82, "electron_masses_by_direction_mₑ": {"along b": 0.54, "along c": 0.65, "along a": 3.6}, "electron_density_of_states_mass_mₑ": 5.2, "effective_density_of_conduction_states_at_300_K_per_cm3": 3e+20, "conduction_bottom_at": "Γ", "distance_to_the_next_conduction_band_eV": 0.0, "hole_mass_mₑ": 1.9, "hole_masses_by_direction_mₑ": {"along b": 1.3, "along c": 1.7, "along a": 4.4}, "hole_density_of_states_mass_mₑ": 2.5, "effective_density_of_valence_states_at_300_K_per_cm3": 1e+20, "valence_top_at": "Γ", "distance_to_the_next_valence_band_eV": 0.0}, "structure": {"cell": {"a": 10.284, "b": 3.919, "c": 12.97}, "sites": [["Pb", "4c", 0.2187, 0.25, -0.0005], ["Y", "4c", 0.4801, 0.25, 0.2399], ["Cu", "4c", 0.2672, 0.25, 0.7213], ["S", "4c", 0.0947, 0.25, 0.6082], ["S", "4c", 0.2347, 0.25, 0.3256], ["S", "4c", 0.4532, 0.25, 0.6189]], "relaxed_in": "r²SCAN", "starting_structure": "a calculated one from the Materials Project"}, "ground_state": {"method": "r²SCAN", "program": "dft", "energy_above_hull_meV_per_atom": 0, "magnetic_order": "none"}, "notes_on_the_results": {"notes": ["With spin–orbit coupling the conduction bottom is at a point near k = (0.5, 0.4, 0), so the electrons' masses may differ from these."]}, "run_times": {"this_property": ["r²SCAN single point with band energies, 6 runs (24 atoms, 20 k-points): from 14 s (bands at 28 k-points) to 53 s (bands at 250 k-points) on 16 vCPUs (AMD EPYC), summing to 4.0 min.", "r²SCAN single point with band energies (24 atoms, 20 k-points, bands at 1 k-point): 20 s on 4 vCPUs (AMD EPYC).", "BoltzTraP2, band interpolation and Boltzmann transport (24 atoms, 12 bands, 664 irreducible k-points): 15 s on 4 vCPUs (AMD EPYC).", "Together these used 66 vCPU-minutes."]}}